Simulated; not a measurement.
{"formula": "Nb4ZnC2S", "space_group": "P-6m2", "property": "relaxed structure and formation energy", "method": {"name": "r²SCAN", "program": "dft", "known_error": "On alloys and other crystals with few anions or none in our tests, it missed measured formation enthalpies by 0.05 eV per atom and volumes by 1.5% on average. Its competing phases and elements may have used any of our builds. Put on one zero, their energies agreed within 0.13 meV per atom in nine of ten, but about one magnetic run in fifty ended in another state."}, "notes": ["A learned potential took the relaxation's first steps, and DFT finished it. No distortion of lower symmetry was looked for, except any that an order of spins or orbitals brings, so the crystal may be unstable against one.", "The hull is built from a list of measured and predicted phases of these elements, in the same method. Most of those were relaxed by a learned potential and then loosely by DFT, which in a few left the potential's cell as it was.", "In our tests the cohesive energies of 22 transition metals missed by 0.4 eV per atom on average, and a compound carries its elements' errors in proportion.", "The states at the Fermi level are averaged over about 0.1 eV.", "A label such as Nb1 counts that element's sites, in the structure's order.", "Our list of phases has no other structure of this formula, so none was compared."], "values": {"formation_energy_eV_per_atom": -0.683, "energy_above_hull_meV_per_atom": 52, "cohesive_energy_eV_per_atom": 6.36, "band_gap_eV": 0.0, "states_at_fermi_level_per_eV_per_atom": 0.49, "unenhanced_sommerfeld_coefficient_mJ_per_K2_per_mol_of_atoms": 1.16, "density_g_per_cm3": 7.25, "volume_Å3_per_atom": 14.12, "magnetic_order": "none", "dimensions_of_bonding": 3, "is_polar": false, "nearest_neighbours_Å": {"Nb–C": 2.17, "Nb–S": 2.57, "Nb–Zn": 2.86}, "neighbours": {"Nb1": "3 C at 2.22 Å, 3 S at 2.57 Å and 10 Nb (3 at 2.97, 6 at 3.23 and 1 at 3.55 Å) [NbC₃S₃ octahedron, angles 78 to 94°]", "Nb2": "3 C at 2.17 Å, 3 Zn at 2.86 Å and 9 Nb (3 at 2.97 and 6 at 3.23 Å)", "Zn": "6 Nb at 2.86 Å and 6 Zn at 3.23 Å [anticuboctahedron]", "C": "6 Nb (3 at 2.17 and 3 at 2.22 Å)", "S": "6 Nb at 2.57 Å"}, "lowest_mixture_of_other_formulas": [{"formula": "Nb6C5", "space_group": "C2/m", "share_of_atoms": 0.372, "formation_energy_eV_per_atom": -0.699, "structure_is_from": "the Materials Project"}, {"formula": "Nb3Zn3C", "space_group": "Fd-3m", "share_of_atoms": 0.292, "formation_energy_eV_per_atom": -0.413, "structure_is_from": "Alexandria"}, {"formula": "Nb3S4", "space_group": "P6_3/m", "share_of_atoms": 0.219, "formation_energy_eV_per_atom": -1.303, "structure_is_from": "the Materials Project"}, {"formula": "Nb2C", "space_group": "Pnma", "share_of_atoms": 0.117, "formation_energy_eV_per_atom": -0.591, "structure_is_from": "the Materials Project"}], "energy_above_that_mixture_meV_per_atom": 52}, "structure": {"cell": {"a": 3.23, "c": 12.505}, "sites": [["Nb", "2g", 0, 0, 0.3581], ["Nb", "2h", "1/3", "2/3", 0.1729], ["Zn", "1a", 0, 0, 0], ["C", "2i", "2/3", "1/3", 0.2611], ["S", "1d", "1/3", "2/3", 0.5]], "relaxed_in": "r²SCAN", "before_relaxation": {"source": "a calculated one from the Open Quantum Materials Database", "space_group": "P-6m2", "cell": {"a": 3.24, "c": 12.633}, "sites": [["Nb", "2g", 0, 0, 0.3582], ["Nb", "2h", "1/3", "2/3", 0.1735], ["Zn", "1a", 0, 0, 0], ["C", "2i", "2/3", "1/3", 0.2611], ["S", "1d", "1/3", "2/3", 0.5]]}}, "notes_on_the_results": {"notes": ["Through its 3 C and 3 S, Nb1 shares a face with 1 Nb, edges with 9 Nb, and corners with 9 Nb (Nb–C/S–Nb 138 to 178°). Through its 3 C, Nb2 shares edges with 3 Nb, and corners with 9 Nb (Nb–C–Nb 96 to 178°). That count leaves out Zn.", "The formation energy is relative to bcc Nb, hcp Zn, graphite and orthorhombic S₈.", "No lower state came from starting with parallel spins."]}, "run_times": {"relaxation_and_ground_state": ["The learned potential PET-MAD, first guess at the structure, which DFT may not use (8 atoms): 15 s on 4 vCPUs (AMD EPYC).", "r²SCAN single point, 5 runs (8 atoms): from 5 s (363 k-points, light settings) to 17 s (900 k-points) on 4 vCPUs (AMD EPYC), summing to 52 s.", "r²SCAN relaxation (8 atoms, 432 k-points, 7 steps): 24 s on 4 vCPUs (AMD EPYC).", "r²SCAN single point with band energies (8 atoms, 576 k-points, bands at 184 k-points): 21 s on 4 vCPUs (AMD EPYC).", "Together these used 7.5 vCPU-minutes."]}}